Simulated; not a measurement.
{"formula": "CsAgPaTe3", "space_group": "P2_1/m", "property": "band gap", "method": {"name": "HSE06, without phonons or spin–orbit coupling", "program": "dft", "known_error": "We have no test on such magnets, and in our tests on four magnetic dioxides of actinides HSE06 missed the measured gap by 0.3 eV on average."}, "notes": ["Whether the gap is direct is judged in the zone of the magnetic cell, which is twice as large as the crystal's primitive cell and folds its bands.", "Spin–orbit coupling, which is left out, splits a partly filled f shell, and may change this gap markedly.", "The remaining notes are on the crystal's structure and ground state.", "Few compounds of Pa have been made, so a missing competing phase is likelier than usual.", "A partly filled 5f shell has several states in r²SCAN, and a calculation can end in one that is up to 0.1 eV per atom above the lowest, with another gap and another ranking of the magnetic orders.", "r²SCAN+rVV10 can choose the wrong magnetic order, or give one to a crystal that really has none."], "caution": "The crystal's structure or ground state is in some doubt; see the notes after the results.", "values": {"band_gap_eV": 1.48, "gap_type": "indirect", "least_direct_gap_eV": 1.51, "band_gap_with_spin_orbit_eV": null}, "structure": {"cell": {"a": 9.955, "b": 4.533, "c": 10.777, "beta": 111.01}, "sites": [["Cs", "2e", 0.2225, 0.25, 0.2607], ["Ag", "2e", 0.0797, 0.25, 0.5929], ["Pa", "2e", 0.6888, 0.25, 0.1589], ["Te", "2e", 0.112, 0.25, 0.8668], ["Te", "2e", 0.5318, 0.25, 0.8486], ["Te", "2e", 0.771, 0.25, 0.4558]], "relaxed_in": "r²SCAN+rVV10", "starting_structure": "a calculated one from the Alexandria database"}, "ground_state": {"method": "r²SCAN+rVV10", "program": "dft", "energy_above_hull_meV_per_atom": 3, "band_gap_eV": 0.72, "band_gap_with_spin_orbit_eV": 0.54, "magnetic_order": "antiferromagnetic"}, "notes_on_the_results": {"notes": ["HSE06 with spin–orbit coupling isn't set up here for magnets. The change that the coupling makes in r²SCAN+rVV10 would leave a gap of 1.30 eV, but what it does to this partly filled shell there needn't hold in HSE06.", "The remaining notes are on the crystal's structure and ground state.", "The ground state's moments on protactinium are the spins alone, without the orbital moments that spin–orbit coupling brings. The real moments on protactinium, and their order, may be quite different, or they may vanish.", "The ground state's band edges weren't searched for again with spin–orbit coupling, so its gap with that may be too wide."]}, "run_times": {"this_property": ["HSE06 single point with band energies, 2 runs (24 atoms, 8 k-points, bands at 6 k-points, spin-polarised): 28 to 67 min each on 32 vCPUs.", "PBEsol+U single point, 2 runs (24 atoms, 4 k-points, spin-polarised): 62 s to 12 min each on 4 vCPUs (Intel Xeon).", "PBEsol+U search for the lowest filling of the orbitals (24 atoms, 4 k-points, spin-polarised, light settings): 8.1 min on 4 vCPUs (Intel Xeon).", "Together these used 52 vCPU-hours."]}}